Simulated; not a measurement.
{"formula": "ScMnRu", "space_group": "Imma", "property": "relaxed structure and formation energy", "method": {"name": "r²SCAN", "program": "dft", "known_error": "On magnetic metals in our tests, it missed measured formation enthalpies by 0.08 eV per atom and volumes by 2% on average. Its competing phases and elements may have used any of our builds. Put on one zero, their energies agreed within 0.13 meV per atom in nine of ten, but about one magnetic run in fifty ended in another state."}, "notes": ["A learned potential took the relaxation's first steps, and DFT finished it. No distortion of lower symmetry was looked for, except any that an order of spins or orbitals brings, so the crystal may be unstable against one.", "The hull is built from a list of measured and predicted phases of these elements, in the same method. Most of those were relaxed by a learned potential and then loosely by DFT, which in a few left the potential's cell as it was.", "In our tests the cohesive energies of 22 transition metals missed by 0.4 eV per atom on average, and a compound carries its elements' errors in proportion.", "The states at the Fermi level are averaged over about 0.1 eV.", "The formation energy is relative to hcp Sc (ferromagnetic in r²SCAN, unlike the real metal; the moments lower that metal by about 40 meV per Sc atom), antiferromagnetic δ-Mn (lower in r²SCAN than its usual form) and hcp Ru.", "Our list of phases has no other structure of this formula, so none was compared.", "r²SCAN can give a metal moments that are too large, or that the real one lacks, and can choose the wrong order.", "r²SCAN's large moments on Mn made several metals' volumes over 5% too large in our tests."], "values": {"formation_energy_eV_per_atom": -0.384, "energy_above_hull_meV_per_atom": 6, "cohesive_energy_eV_per_atom": 4.9, "band_gap_eV": 0.0, "states_at_fermi_level_per_eV_per_atom": 0.71, "unenhanced_sommerfeld_coefficient_mJ_per_K2_per_mol_of_atoms": 1.68, "density_g_per_cm3": 6.88, "volume_Å3_per_atom": 16.17, "magnetic_order": "antiferromagnetic", "kind_of_order_is_decided_in_this_method": true, "net_moment_μB_per_formula_unit": 0.0, "dimensions_of_bonding": 3, "is_polar": false, "nearest_neighbours_Å": {"Mn–Mn": 2.5, "Mn–Ru": 2.59, "Sc–Ru": 2.98}, "neighbours": {"Sc": "6 Ru (4 at 2.98 and 2 at 3.06 Å), 6 Mn at 3.05 Å and 4 Sc (2 at 3.10 and 2 at 3.22 Å)", "Mn": "2 Mn at 2.50 Å, 4 Ru at 2.59 Å and 6 Sc at 3.05 Å [icosahedron]", "Ru": "4 Mn at 2.59 Å, 2 Ru at 2.62 Å and 6 Sc (4 at 2.98 and 2 at 3.06 Å) [icosahedron]"}, "lowest_mixture_of_other_formulas": [{"formula": "Sc6MnRu5", "space_group": "Immm", "share_of_atoms": 0.667, "formation_energy_eV_per_atom": -0.535, "structure_is_from": "Alexandria"}, {"formula": "Mn3Ru", "space_group": "P4/mmm", "share_of_atoms": 0.222, "formation_energy_eV_per_atom": -0.151, "structure_is_from": "our own calculations"}, {"formula": "Mn", "share_of_atoms": 0.111}], "energy_above_that_mixture_meV_per_atom": 6}, "structure": {"cell": {"a": 5.005, "b": 5.245, "c": 7.39}, "sites": [["Sc", "4e", 0, 0.25, 0.6262], ["Mn", "4c", 0.25, 0.25, 0.25], ["Ru", "4a", 0, 0, 0]], "relaxed_in": "r²SCAN", "before_relaxation": {"source": "a calculated one from the Alexandria database", "space_group": "Imma", "cell": {"a": 5.036, "b": 5.24, "c": 7.107}, "sites": [["Sc", "4e", 0, 0.25, 0.6255], ["Mn", "4c", 0.25, 0.25, 0.25], ["Ru", "4a", 0, 0, 0]]}}, "run_times": {"relaxation_and_ground_state": ["The learned potential PET-OMat, first guess at the structure, which DFT may not use (6 atoms): 8 s on 4 vCPUs (Intel Xeon).", "r²SCAN single point, 3 runs (6 atoms, spin-polarised): from 15 s (5×5×5 k-mesh) to 36 s (8×8×8 k-mesh, light settings) on 4 vCPUs (AMD EPYC), summing to 85 s.", "r²SCAN relaxation, 4 runs (spin-polarised): from 11 s (6 atoms, 432 k-points, 5 steps) to 28 s (12 atoms, 200 k-points, 7 steps) on 16 vCPUs (AMD EPYC), summing to 81 s.", "r²SCAN single point, 3 runs (6 atoms, 8×8×8 k-mesh, spin-polarised, light settings): 13 to 23 s each on 4 vCPUs (AMD EPYC), summing to 57 s.", "r²SCAN single point, 14 runs (spin-polarised): from 11 s (12 atoms, 256 k-points, light settings) to 31 s (24 atoms, 128 k-points, light settings) on 16 vCPUs, summing to 4.2 min.", "r²SCAN single point with band energies (6 atoms, 10×10×10 k-mesh, bands at 629 k-points, spin-polarised): 26 s on 16 vCPUs (AMD EPYC).", "Together these used 1.8 vCPU-hours."]}}